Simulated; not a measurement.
{"formula": "YbRu2Ge2", "space_group": "I4/mmm", "property": "orbital make-up of the electronic states", "method": {"name": "r²SCAN, with Löwdin's projections of the states", "program": "our DFT code", "known_error": "In our tests on 61 crystals, our DFT code and VASP agreed within 0.05 eV on a centre and 1 point on a share nine times in ten, but another choice of orbitals often changes a share by 10 to 60% of itself, and typically moves a centre by 0.1 eV, or by 0.3 for an early metal's d and 0.7 for a metal's p."}, "notes": ["Our DFT code projects the states on free atoms' orbitals, made orthogonal by Löwdin's method, and our own script averages over energy, so counts and shares are approximate.", "A shell's centre is the mean energy of the middle 80% of its filled states, over all its element's atoms, and its marks are the means around their 10% and 90% points. Its count includes its share of the bonds, so a formally empty shell has one too.", "Energies are from the Fermi level, and states are counted down to −12 eV, or −17 for Yb 5d, Ge 4s and Ge 4p. A shell may have gaps between its marks, so its centre is a mean and needn't be a level. Weight in a distant band can pull a mark far out, and the centre too.", "Densities of states are of both spins, and are converged to about 5%, except beside narrow peaks and in dips. Those at the Fermi level are averaged over about 0.1 eV, so beside a steep edge they take in its tail.", "The rest of the states lies in shells that aren't named, such as most elements' outer s, or in no orbital, as between the atoms. Most metals' empty p shells aren't projected on, so their neighbours' counts and shares take in part of that weight.", "The d shell of Yb is wide enough to take in part of the neighbours' states, so its weight in the filled states and at the Fermi level can be too high.", "These states are calculated without spin–orbit coupling, which would split Yb 4f.", "The remaining notes are on the crystal's structure and ground state.", "r²SCAN binds trivalent Yb too weakly, by about 0.6 eV for each Yb atom beyond its usual error, and divalent YbCl₂ by 0.4, in our tests against measurement. It also puts Yb's filled 4f levels too high, which narrows the gap of a compound of divalent Yb or closes it."], "caution": "The crystal's structure or ground state is in some doubt; see the notes after the results.", "structure": {"cell": {"a": 4.237, "c": 9.861}, "sites": [["Yb", "2a", 0, 0, 0], ["Ru", "4d", 0, 0.5, 0.25], ["Ge", "4e", 0, 0, 0.3685]], "relaxed_in": "r²SCAN", "starting_structure": "a calculated one from the Materials Project"}, "values": {"filled_shells": {"Yb 5d": {"electrons_per_atom": 1.7, "centre_eV": -3.93, "lower_mark_eV": -9.8, "upper_mark_eV": -0.6}, "Yb 4f": {"electrons_per_atom": 13.6, "centre_eV": -0.63, "lower_mark_eV": -1.0, "upper_mark_eV": -0.3}, "Ru 4d": {"electrons_per_atom": 7.5, "centre_eV": -2.17, "lower_mark_eV": -4.6, "upper_mark_eV": -0.6}, "Ge 4s": {"electrons_per_atom": 1.2, "centre_eV": -9.24, "lower_mark_eV": -10.6, "upper_mark_eV": -5.5}, "Ge 4p": {"electrons_per_atom": 2.7, "centre_eV": -3.46, "lower_mark_eV": -5.7, "upper_mark_eV": -1.3}}, "states_at_the_fermi_level_per_eV_per_atom": 1.13, "mean_states_per_eV_per_atom_in_ranges_from_the_fermi_level": {"−1.5 to 0 eV": 2.72, "−0.3 to 0 eV": 1.44, "0 to 0.3 eV": 0.65, "0 to 1.5 eV": 0.39}, "shares_at_the_fermi_level_percent": {"Yb 4f": 58, "Ru 4d": 26, "Yb 5d": 7, "Ge 4p": 6, "Ge 4s": 1, "the rest": 2}, "states_at_the_fermi_level_per_eV_per_atom_of_its_element": {"Yb 5d": 0.37, "Yb 4f": 3.29, "Ru 4d": 0.73, "Ge 4s": 0.03, "Ge 4p": 0.18}}, "ground_state": {"method": "r²SCAN", "program": "our DFT code", "energy_above_hull_meV_per_atom": 0, "magnetic_order": "antiferromagnetic"}, "notes_on_the_results": {"notes": ["Within 1.5 eV of the Fermi level the density of states, per eV and atom and averaged over about 0.1 eV, is highest (7.16) at −0.70 eV. It stays above half of that from −0.83 to −0.53 eV. Within 1.5 eV of the Fermi level it is lowest (0.30) at +0.75 eV.", "The remaining notes are on the crystal's structure and ground state.", "DFT often gives a metal weak moments that the real one lacks, so this one's may not be real.", "Spin–orbit coupling takes the ground state's density of states at the Fermi level from 1.13 to 1.65 per eV per atom. So large a change may come from a sharp peak, and is then unreliable.", "Spin–orbit coupling takes the ground state's largest spin moment from 0.30 to 0.20 μB."]}, "run_times": {"this_property": ["Our DFT code, r²SCAN single point with density of states (10 atoms, 9×9×9 k-mesh, 17×17×17 k-mesh for the density of states, spin-polarised): 10 min on 32 vCPUs (AMD EPYC)."]}}